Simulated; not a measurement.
{"formula": "BaSrCaFeO6", "space_group": "F-43m", "property": "phonon spectrum", "method": {"name": "harmonic phonons by finite displacements in r²SCAN+U", "program": "Our DFT code for the forces and phonopy 4.13 for the interpolation, with our own scripts for the force constants and sums", "known_error": "In our tests of r²SCAN, 11 of 136 crystals with a measured structure had an imaginary mode, and in 7 crystals whose lowest mode was at 20i to 73i cm⁻¹, VASP's lay within 9 cm⁻¹ of it."}, "notes": ["The force constants are from frozen waves at 3 distinct wavevectors, on a superlattice that is at least 11 Å across. The softest waves were calculated again with more k-points.", "The electrons are smeared by 0.15 eV, which weakens any anomaly that comes from the Fermi surface.", "The zone's boundary is listed only where a wave doubles the cell.", "r²SCAN can invent an imaginary mode in a magnetic metal: in our test it gave a stable ferromagnet (hcp Co) a large one, in two programs.", "The k-points can move a metal's low modes far: in our tests a denser mesh raised one by half in one metal, and made a large imaginary one real in another.", "The dispersion's lines are in the reciprocal axes of the conventional cell, and run from Γ up to the wave that doubles the primitive cell. A point with * is interpolated, which is least sure for the lowest branches, and can make a real mode imaginary.", "A negative frequency is an imaginary one.", "The remaining notes are on the crystal's structure and ground state.", "r²SCAN+U can choose the wrong magnetic order, or give one to a crystal that really has none."], "caution": "Some of these results are doubtful; see the notes after them.", "values": {"has_imaginary_modes": true, "most_imaginary_frequency_cm-1": -23, "most_imaginary_at": "Γ", "highest_frequency_cm-1": 709, "optical_frequencies_at_gamma_cm-1": [-23, -23, -23, 89, 89, 89, 134, 134, 134, 240, 240, 240, 282, 282, 282, 323, 323, 323, 387, 387, 387, 552, 552, 580, 580, 580, 709], "frequencies_at_zone_boundary_cm-1": {"X": [42, 58, 58, 60, 96, 99, 99, 125, 125, 159, 159, 181, 243, 243, 250, 270, 281, 281, 333, 333, 362, 362, 362, 421, 527, 571, 573, 573, 573, 639], "L": [62, 72, 72, 80, 84, 84, 96, 123, 123, 158, 158, 210, 228, 259, 262, 262, 267, 267, 333, 333, 348, 370, 370, 394, 550, 550, 570, 570, 633, 661]}, "dispersion_cm-1": {"(ζ, 0, 0)": {"ζ = 0": [-23, -23, -23, 0, 0, 0, 89, 89, 89, 134, 134, 134, 240, 240, 240, 282, 282, 282, 323, 323, 323, 387, 387, 387, 552, 552, 580, 580, 580, 709], "ζ = 1/2*": [29, 44, 44, 70, 87, 87, 96, 102, 102, 137, 137, 178, 245, 247, 247, 259, 281, 281, 331, 331, 340, 373, 373, 404, 543, 556, 579, 579, 582, 684], "ζ = 1": [42, 58, 58, 60, 96, 99, 99, 125, 125, 159, 159, 181, 243, 243, 250, 270, 281, 281, 333, 333, 362, 362, 362, 421, 527, 571, 573, 573, 573, 639]}, "(ζ, ζ, 0)": {"ζ = 0": [-23, -23, -23, 0, 0, 0, 89, 89, 89, 134, 134, 134, 240, 240, 240, 282, 282, 282, 323, 323, 323, 387, 387, 387, 552, 552, 580, 580, 580, 709], "ζ = 1/2*": [56, 67, 69, 74, 89, 95, 98, 115, 116, 147, 157, 192, 235, 252, 255, 264, 271, 278, 332, 334, 346, 373, 375, 396, 546, 547, 568, 580, 610, 665], "ζ = 1": [42, 58, 58, 60, 96, 99, 99, 125, 125, 159, 159, 181, 243, 243, 250, 270, 281, 281, 333, 333, 362, 362, 362, 421, 527, 571, 573, 573, 573, 639]}, "(ζ, ζ, ζ)": {"ζ = 0": [-23, -23, -23, 0, 0, 0, 89, 89, 89, 134, 134, 134, 240, 240, 240, 282, 282, 282, 323, 323, 323, 387, 387, 387, 552, 552, 580, 580, 580, 709], "ζ = 1/4*": [50, 50, 52, 64, 74, 74, 96, 96, 97, 143, 143, 159, 234, 252, 252, 274, 274, 277, 329, 329, 334, 379, 379, 392, 551, 551, 575, 575, 600, 692], "ζ = 1/2": [62, 72, 72, 80, 84, 84, 96, 123, 123, 158, 158, 210, 228, 259, 262, 262, 267, 267, 333, 333, 348, 370, 370, 394, 550, 550, 570, 570, 633, 661]}}, "density_of_states": {"bin_width_cm-1": 40, "percent_of_modes": [1, 13, 12, 11, 3, 3, 16, 1, 10, 8, 2, 0, 0, 7, 8, 3, 2, 1], "percent_imaginary": 0.1}, "mean_frequency_cm-1": null, "zero_point_energy_meV_per_atom": null, "vibrational_entropy_J_per_K_mol_atoms": null, "isochoric_heat_capacity_J_per_K_mol_atoms": null}, "structure": {"cell": {"a": 8.15}, "sites": [["Ba", "4a", 0, 0, 0], ["Sr", "4b", 0.5, 0.5, 0.5], ["Ca", "4c", 0.25, 0.25, 0.25], ["Fe", "4d", 0.75, 0.75, 0.75], ["O", "24g", 0.5243, 0.25, 0.25]], "relaxed_in": "r²SCAN+U (U = 2.5 eV on Fe)", "starting_structure": "a calculated one from the Materials Project"}, "ground_state": {"method": "r²SCAN+U", "program": "our DFT code", "energy_above_hull_meV_per_atom": 98, "magnetic_order": "ferromagnetic"}, "notes_on_the_results": {"notes": ["There are imaginary modes at 1 of the 3 wavevectors that were calculated. The lowest calculated mode is 23i cm⁻¹ at Γ. It has 100% of its kinetic energy on O. O moves furthest. So the crystal, as calculated, would probably distort at 0 K, unless zero-point motion prevents it. Heat can make such a structure stable, which harmonic phonons can't show.", "The sums over the modes don't count as values, since they need every mode to be real. With every imaginary mode taken as a real one of the same size, the sums over the zone give a mean frequency of 282 cm⁻¹, a zero-point energy of 52.5 meV per atom, and at 298 K an entropy of 26.1 and a heat capacity of 20.7 J/(K·mol of atoms). The lowest gap in the spectrum runs from 210 to 228 cm⁻¹.", "It's calculated as a metal, without LO–TO splitting, so if the real crystal has a gap, the top of each band of modes may be too low.", "The forces are those of its calculated ferromagnetic order at 0 K.", "The remaining notes are on the crystal's structure and ground state.", "The Fe ions lie on a symmetry axis and, by a rough count from the net moment, may have their d level partly filled. Uniform strains that split it led to no clearly lower state, but no run started from a Jahn–Teller distortion that alternates from ion to ion. So r²SCAN+U could have missed a gap that needs such a distortion, or an order of the orbitals or charges.", "The crystal comes out as a metal with its U, which suits insulators: a U favours moments, and an order of charges or orbitals that would open a gap can be missed."]}, "run_times": {"this_property": ["Our DFT code, r²SCAN+U single point (10 atoms, 8×8×8 k-mesh, spin-polarised): 50 s on 4 vCPUs (Intel Xeon).", "Our DFT code, r²SCAN+U single point, 31 runs (spin-polarised): from 29 s (10 atoms, 12×12×12 k-mesh) to 7.5 min (20 atoms, 864 k-points) on 16 vCPUs, summing to 64 min.", "phonopy, phonon spectrum and thermal properties from given force constants (10 atoms): 2 s on 4 vCPUs (AMD EPYC).", "phonopy, phonon density of states from given force constants (10 atoms): 1 s on 4 vCPUs (AMD EPYC).", "phonopy, phonon dispersion from given force constants (10 atoms): 1 s on 4 vCPUs (AMD EPYC).", "Together these used 17 vCPU-hours."]}}